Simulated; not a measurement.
{"formula": "Rb2F13", "space_group": "P-1", "property": "magnetic ordering temperature, exchange couplings and magnons", "method": {"name": "r²SCAN linear response, with a classical Monte Carlo", "program": "The DFT code and UppASD 6.0.2", "known_error": "Our tests had too few crystals with such spins to give its error."}, "notes": ["These values belong to the calculated collinear order, which may well not be the real one, and another order would have others.", "The spins are turned slightly, with all the electrons free to relax, and the energy is mapped on E = −Σ J e·e over pairs of unit vectors, so a positive J favours parallel spins.", "The response is on a k-mesh of 90 points, with 162 empty bands and a smearing of 0.05 eV.", "The Curie–Weiss temperature is much rougher than an ordering temperature, and can have the wrong sign where couplings compete.", "With the same couplings, quantum spins S would have mean-field and Curie–Weiss temperatures (S + 1)/S times as large as these classical ones.", "An element's sites are numbered as they come in the structure.", "The remaining notes are on the crystal's structure and ground state.", "DFT overbinds the F₃⁻ ion. In our test of the free ion, F⁻ and F₂ bind by 1.03 eV in CCSD(T), but by 1.76 in r²SCAN and 1.24 in HSE06. So a crystal that holds it can seem more stable than it is, by about that difference for each ion. In our tests on three salts of Br₃⁻ and I₃⁻, which are measured from the solid halogens, r²SCAN and HSE06 differed by under 0.1 eV, against 0.6 to 0.7 for those of F₃⁻.", "Where the moments lie on non-metals, the gap in r²SCAN can be far narrower than a hybrid functional's.", "r²SCAN can choose the wrong magnetic order, or give one to a crystal that really has none."], "caution": "Some of these results are doubtful; see the notes after them.", "values": {"curie_temperature_K": null}, "structure": {"cell": {"a": 4.723, "b": 6.203, "c": 8.805, "alpha": 94.05, "beta": 103.18, "gamma": 106.26}, "sites": [["Rb", "2i", 0.4289, 0.9667, 0.7456], ["F", "1a", 0, 0, 0], ["F", "2i", 0.3327, 0.4409, 0.7854], ["F", "2i", 0.1349, -0.0002, 0.4307], ["F", "2i", 0.2025, 0.3856, 0.4129], ["F", "2i", 0.2094, 0.6169, 0.4098], ["F", "2i", 0.141, 0.7771, -0.0238], ["F", "2i", 0.6397, 0.5582, 0.8704]], "relaxed_in": "r²SCAN", "starting_structure": "a calculated one from the Alexandria database"}, "ground_state": {"method": "r²SCAN", "program": "dft", "energy_above_hull_meV_per_atom": 25, "magnetic_order": "ferromagnetic", "kind_of_order_is_decided_in_this_method": false}, "notes_on_the_results": {"notes": ["None of the figures below is given as a value, since its spins lie on molecules or small clusters, whose atoms turn together, and the model takes each atom for a spin of its own.", "In this calculation it is an insulator. Its spins are F3 0.50 μB, with what they induce around them.", "The chief couplings in meV, each with the first atom's number of such neighbours: F3–F3 +325.5 (1 at 1.95 Å), +0.06 (1 at 3.38 Å), −0.6 (2 at 6.20 Å), +0.8 (1 at 6.76 Å), −0.12 (2 at 8.80 Å).", "All of one atom's couplings add up to: F3 +326 meV. The model fades them out between 7 and 14 Å, and each sum is of the faded ones, though the chief couplings are given whole.", "This order isn't quite stable in the model, but cooling it in UppASD finds nothing that is lower by a thousandth of its energy.", "In a classical Monte Carlo (UppASD) it is disordered even at a twenty-fifth of the 1260 K of mean field, so no ordering temperature or magnons are given. Its couplings of over a twentieth of the strongest join the spins only into small groups. The Curie–Weiss temperature is +1260 K for these classical spins.", "The remaining notes are on the crystal's structure and ground state.", "The crystal's relaxation moved far from the starting structure.", "The magnetic order is undecided, since the lowest states are too close to rank with confidence."]}, "run_times": {"this_property": ["r²SCAN single point (15 atoms, 72 k-points, spin-polarised, light settings): 8 s on 16 vCPUs (Intel Xeon).", "r²SCAN single point with exchange couplings (15 atoms, 90 k-points, spin-polarised): 2.6 min on 16 vCPUs (Intel Xeon).", "UppASD, classical Heisenberg Monte Carlo temperature scan with the model's ground state and spin waves (2 spins and 94 couplings per cell, supercells of some thousands of spins): 7 s on 16 vCPUs (AMD EPYC).", "Together these used 46 vCPU-minutes."]}}